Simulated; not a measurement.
{"formula": "Ge8Se7S", "space_group": "P-1", "property": "pair of antisites", "of": {"defect": "S and Se on each other's sites", "charge": 0}, "method": {"name": "r²SCAN+rVV10 supercell, relaxed in a fixed cell", "program": "dft", "known_error": "It wasn't checked against measurement; in seven tests a larger cell changed it by up to 0.34 eV, and may change it by more where the two atoms aren't neighbours or leave their sites."}, "notes": ["Two nearby atoms of unlike elements, from among S and Se, were exchanged in a supercell of 96 atoms that repeats every 12.4 Å, and all atoms were relaxed in the fixed cell.", "Only the neutral defect was calculated, though in a crystal with a gap a charged one may cost less.", "An element's sites are numbered in the order in which the structure lists them."], "caution": "The crystal's structure or ground state is in some doubt; see the notes after the results.", "structure": {"cell": {"a": 8.805, "b": 8.805, "c": 11.539, "alpha": 73.81, "beta": 73.65, "gamma": 62.17}, "sites": [["Ge", "2i", 0.088, 0.2162, 0.1227], ["Ge", "2i", 0.0898, 0.4721, 0.6256], ["Ge", "2i", 0.1533, 0.0244, 0.8768], ["Ge", "2i", 0.1587, 0.7781, 0.3762], ["Ge", "2i", 0.3332, 0.7267, 0.6297], ["Ge", "2i", 0.3495, 0.4641, 0.1214], ["Ge", "2i", 0.4004, 0.2845, 0.8785], ["Ge", "2i", 0.409, 0.0274, 0.3754], ["Se", "2i", 0.0305, 0.5211, 0.1459], ["Se", "2i", 0.1023, 0.0964, 0.3512], ["Se", "2i", 0.1471, 0.1537, 0.6481], ["Se", "2i", 0.2808, 0.7701, 0.1469], ["Se", "2i", 0.358, 0.3437, 0.3496], ["Se", "2i", 0.3936, 0.4076, 0.6505], ["Se", "2i", 0.4698, 0.9778, 0.8529], ["S", "2i", 0.2156, 0.7361, 0.8467]], "relaxed_in": "r²SCAN+rVV10", "starting_structure": "an ordered model of a disordered alloy, made by putting other elements into a structure from the Materials Project or the Crystallography Open Database and relaxing it with the learned potential PET-OMat"}, "values": {"energy_to_exchange_two_nearby_atoms_eV": 0.0}, "ground_state": {"method": "r²SCAN+rVV10", "program": "dft", "energy_above_hull_meV_per_atom": 30, "magnetic_order": "none"}, "notes_on_the_results": {"notes": ["The cheapest pair is S–Se7 (3.76 Å), whose exchange takes 0.00 eV.", "The mean distance to the atoms that were nearest to each site goes from 2.44 to 2.56 Å with Se on S's site (3 Ge) and from 2.56 to 2.44 Å with S on Se7's site (3 Ge).", "The crystal's gap in r²SCAN+rVV10 is 1.07 eV, and the swap leaves no level deep in it, and no free electrons or holes.", "A learned potential (PET-OMat) gave DFT its first guesses, and found no other low minimum by pushing the atoms around this pair, leaving aside any in which it goes back. Also relaxed: S–Se3 (3.63 Å), at the same energy; S–Se2 (3.62 Å), at the same energy; S–Se5 (3.65 Å), at the same energy; S–Se6 (3.66 Å), at the same energy; S–Se4 (3.78 Å), at the same energy; S–Se1 (3.77 Å), at the same energy. The relaxation kept any symmetry that the pair has, which may be all that stops its atoms from going back.", "The remaining notes are on the crystal's structure and ground state.", "At its size, the gap in r²SCAN+rVV10 is typically 20 to 40% too narrow, by our tests, and can be under half the real one."]}, "run_times": {"this_property": ["The learned potential PET-OMat, relaxations of a supercell with an antisite pair (96 atoms, 7 defect positions): 39 s on 16 vCPUs (AMD EPYC).", "r²SCAN+rVV10 relaxation in a fixed cell, 8 runs (96 atoms, 4 k-points): from 71 s to 84 s (both of those: 5 steps) on 16 vCPUs (AMD EPYC), summing to 11 min.", "r²SCAN+rVV10 single point, 23 runs: from 17 s (32 atoms, 12 k-points) to 2.8 min (96 atoms, 4 k-points, spin-polarised) on 16 vCPUs (AMD EPYC), summing to 36 min.", "Together these used 13 vCPU-hours.", "Its runs, timed or not, include those on the perfect crystal."]}}